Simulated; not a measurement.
{"formula": "PrCuSe2", "space_group": "P2_1/c", "property": "effective masses", "method": {"name": "r²SCAN without spin–orbit coupling or phonons, as the bare bands' conductivity masses, averaged over each edge's carriers at 300 K", "program": "Our DFT code and BoltzTraP2 26.3.1", "known_error": "We have no test with 4f electrons in the core, and in our tests against HSE06 with spin–orbit coupling, r²SCAN's mean masses were 8% off for the electrons of 12 semiconductors and 13% off for the holes of nine, which were mostly too light."}, "notes": ["A carrier's mass is the harmonic mean over directions.", "The distance to the next band is the least at one k-point, among the states within 0.1 eV of the edge.", "Real 4f levels, which are left out, can lie within the gap, and then take the place of a band edge.", "The remaining notes are on the crystal's structure and ground state.", "Pr is calculated as trivalent, with its 4f electrons held in the core, so their moment and levels are left out. Its PAW file is pslibrary's, regenerated with an added f projector that was set by agreement with VASP.", "r²SCAN puts Cu's and Ag's filled d levels too high, so such a compound's gap is typically 0.6 to 1.1 eV too narrow, and can close."], "values": {"electron_mass_mₑ": 0.36, "electron_masses_by_direction_mₑ": {"at 15° from [101]": 0.25, "along b": 0.28, "at 19° from [10−1]": 1.2}, "electron_density_of_states_mass_mₑ": 0.4, "effective_density_of_conduction_states_at_300_K_per_cm3": 6.4e+18, "conduction_bottom_at": "Γ", "distance_to_the_next_conduction_band_eV": 0.91, "hole_mass_mₑ": 0.58, "hole_masses_by_direction_mₑ": {"at 8° from [101]": 0.3, "at 12° from [10−1]": 1.0, "along b": 1.2}, "hole_density_of_states_mass_mₑ": 0.78, "effective_density_of_valence_states_at_300_K_per_cm3": 1.7e+19, "valence_top_at": "Γ", "distance_to_the_next_valence_band_eV": 0.0}, "structure": {"cell": {"a": 6.788, "b": 7.527, "c": 7.216, "beta": 96.86}, "sites": [["Pr", "4e", 0.1921, 0.048, 0.3], ["Cu", "4e", 0.4309, 0.6572, 0.4513], ["Se", "4e", 0.086, 0.7237, 0.4979], ["Se", "4e", 0.4065, 0.1135, 0.7229]], "relaxed_in": "r²SCAN", "starting_structure": "a measured one from the Crystallography Open Database"}, "ground_state": {"method": "r²SCAN", "program": "our DFT code", "energy_above_hull_meV_per_atom": 0, "magnetic_order_without_4f_moments": "none"}, "run_times": {"this_property": ["Our DFT code, r²SCAN single point with band energies, 6 runs (16 atoms, 36 k-points): from 14 s (bands at 50 k-points) to 39 s (bands at 259 k-points) on 16 vCPUs, summing to 2.9 min.", "BoltzTraP2, band interpolation and Boltzmann transport (16 atoms, 6 bands, 733 irreducible k-points): 21 s on 4 vCPUs (AMD EPYC).", "Together these used 47 vCPU-minutes."]}}